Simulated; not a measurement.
{"formula": "Cu4Si", "space_group": "Imma", "property": "Bader charges", "method": {"name": "r²SCAN, with Bader's analysis of the density", "program": "our DFT code", "known_error": "In our tests on over 100 crystals, our DFT code's and VASP's mean charges of an element differed by 0.01 e in the median, and by about 0.3 e at most, in perchlorates, where our DFT code's match a calculation with all the electrons."}, "notes": ["Sites are numbered by element in the order of the structure's list, and are given only where an element's atoms differ by 0.05 e or more.", "A Bader charge is not an oxidation state: in a salt it's usually smaller, and in an alloy it also counts how the atoms share the space.", "Our own script averages the atoms' charges, and gives any maximum of the density on a bond between two like atoms of a non-metal or metalloid to those atoms.", "Electrons between the atoms, as in an electride, count as an atom's unless the density has a maximum there."], "values": {"mean_charges_e": {"Cu": -0.01, "Si": 0.03}, "charges_of_unlike_sites_e": {"Cu1": 0.03, "Cu2": 0.01, "Cu3": -0.03}, "mean_basin_volumes_Å3": {"Cu": 11.2, "Si": 13.6}}, "structure": {"cell": {"a": 3.858, "b": 4.93, "c": 12.309}, "sites": [["Cu", "4a", 0, 0, 0], ["Cu", "4e", 0, 0.25, 0.3974], ["Cu", "8h", 0, 0, 0.8051], ["Si", "4e", 0, 0.25, 0.6092]], "relaxed_in": "r²SCAN", "starting_structure": "a calculated one from the Alexandria database"}, "ground_state": {"method": "r²SCAN", "program": "our DFT code", "energy_above_hull_meV_per_atom": 88, "magnetic_order": "none"}, "notes_on_the_results": {"notes": ["The remaining notes are on the crystal's structure and ground state.", "The crystal lies 88 meV per atom above another structure of this formula, one from our own calculations in space group P2_13."]}, "run_times": {"this_property": ["Our DFT code, r²SCAN single point with Bader charges (10 atoms, 800 k-points): 79 s on 4 vCPUs (Intel Xeon)."]}}